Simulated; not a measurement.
{"formula": "Pd6PtZn", "space_group": "P4/mmm", "property": "relaxed structure and formation energy", "method": {"name": "r²SCAN", "program": "dft", "known_error": "On alloys and other crystals with few anions or none in our tests, it missed measured formation enthalpies by 0.05 eV per atom and volumes by 1.5% on average. Its competing phases and elements may have used any of our builds. Put on one zero, their energies agreed within 0.13 meV per atom in nine of ten, but about one magnetic run in fifty ended in another state."}, "notes": ["A learned potential took the relaxation's first steps, and DFT finished it. No distortion of lower symmetry was looked for, except any that an order of spins or orbitals brings, so the crystal may be unstable against one.", "The values with spin–orbit coupling rest on a further run, with no atom moved and the spins started along c. All the others leave it out.", "The hull is built from a list of measured and predicted phases of these elements, in the same method. Most of those were relaxed by a learned potential and then loosely by DFT, which in a few left the potential's cell as it was.", "In our tests the cohesive energies of 22 transition metals missed by 0.4 eV per atom on average, and a compound carries its elements' errors in proportion.", "The states at the Fermi level are averaged over about 0.1 eV.", "A label such as Pd1 counts that element's sites, in the structure's order.", "The formation energy is relative to fcc Pd (ferromagnetic in r²SCAN, unlike the real metal; the moments lower that metal by about 10 meV per Pd atom), fcc Pt and hcp Zn."], "caution": "Some of these results are doubtful; see the notes after them.", "values": {"formation_energy_eV_per_atom": -0.178, "energy_above_hull_meV_per_atom": 22, "cohesive_energy_eV_per_atom": 4.15, "band_gap_eV": 0.0, "states_at_fermi_level_per_eV_per_atom": 1.32, "unenhanced_sommerfeld_coefficient_mJ_per_K2_per_mol_of_atoms": 3.1, "density_g_per_cm3": 12.63, "volume_Å3_per_atom": 14.77, "magnetic_order": "ferromagnetic", "kind_of_order_is_decided_in_this_method": false, "net_moment_μB_per_formula_unit": 1.38, "formation_energy_with_spin_orbit_eV_per_atom": -0.181, "band_gap_with_spin_orbit_eV": 0.0, "dimensions_of_bonding": 3, "is_polar": false, "nearest_neighbours_Å": {"Pd–Pd": 2.72, "Pd–Zn": 2.74, "Pd–Pt": 2.75}, "neighbours": {"Pd1": "2 Pt at 2.75 Å, 2 Zn at 2.75 Å and 8 Pd at 2.76 Å [cuboctahedron]", "Pd2": "8 Pd (2 at 2.72, 4 at 2.76 and 2 at 2.78 Å), 2 Zn at 2.74 Å and 2 Pt at 2.77 Å [cuboctahedron]", "Pt": "12 Pd (4 at 2.75 and 8 at 2.77 Å) [cuboctahedron]", "Zn": "12 Pd (8 at 2.74 and 4 at 2.75 Å) [cuboctahedron]"}, "shortest_distances_of_other_pairs_Å": {"Pt–Zn": 3.89, "Pt–Pt": 3.91, "Zn–Zn": 3.91}, "lowest_mixture_of_other_formulas": [{"formula": "Pd3Pt", "space_group": "Cmmm", "share_of_atoms": 0.5, "formation_energy_eV_per_atom": -0.026, "structure_is_by_analogy": true}, {"formula": "Pd2Zn", "space_group": "Pnma", "share_of_atoms": 0.312, "formation_energy_eV_per_atom": -0.48, "structure_is_from": "the Materials Project"}, {"formula": "Pd8Zn", "space_group": "I4/mmm", "share_of_atoms": 0.188, "formation_energy_eV_per_atom": -0.166, "structure_is_from": "OQMD"}], "energy_above_that_mixture_meV_per_atom": 16}, "structure": {"cell": {"a": 5.496, "c": 3.913}, "sites": [["Pd", "2e", 0, 0.5, 0.5], ["Pd", "4j", 0.2525, 0.2525, 0], ["Pt", "1b", 0, 0, 0.5], ["Zn", "1d", 0.5, 0.5, 0.5]], "relaxed_in": "r²SCAN", "before_relaxation": {"source": "a calculated one from the Alexandria database", "space_group": "P4/mmm", "cell": {"a": 5.552, "c": 3.952}, "sites": [["Pd", "2e", 0, 0.5, 0.5], ["Pd", "4j", 0.2521, 0.2521, 0], ["Pt", "1b", 0, 0, 0.5], ["Zn", "1d", 0.5, 0.5, 0.5]]}}, "notes_on_the_results": {"notes": ["The crystal lies 22 meV per atom above another structure of this formula, one built by analogy with a form of Pd₆PtCu, in space group Fm-3m. That structure has a formation energy of −0.200 eV per atom and 14.8 Å³ per atom, and is listed with 8 atoms in its primitive cell. On its own mesh of k-points, that structure's gap is zero in r²SCAN.", "The magnetic order is undecided, since the lowest states are too close to rank with confidence. DFT often gives a metal weak moments that the real one lacks, so this one's may not be real.", "Its states at the Fermi level have no value with spin–orbit coupling, since the ground state and the further runs with it and without it don't all have the same net moment, which may or may not be the coupling's doing.", "The moments vanish in a run with spin–orbit coupling, so the magnetic order that is given may exist only without it."]}, "run_times": {"relaxation_and_ground_state": ["The learned potential PET-MAD, first guess at the structure, which DFT may not use (8 atoms): 11 s on 4 vCPUs (Intel Xeon).", "r²SCAN single point, 27 runs: from 11 s (8 atoms, 72 k-points, spin-polarised) to 58 s (8 atoms, 300 k-points, spin-polarised, light settings) on 4 vCPUs, summing to 15 min.", "r²SCAN single point, 5 runs (16 atoms, spin-polarised, light settings): from 11 s (150 k-points) to 29 s (192 k-points) on 16 vCPUs (AMD EPYC), summing to 87 s.", "r²SCAN relaxation, 2 runs (8 atoms): 9 s (300 k-points, spin-polarised, 4 steps) and 10 s (784 k-points, 5 steps) on 16 vCPUs (AMD EPYC).", "r²SCAN single point with band energies (8 atoms, 784 k-points, bands at 194 k-points, spin-polarised): 16 s on 16 vCPUs (AMD EPYC).", "r²SCAN single point with density of states (8 atoms, 250 k-points, 2,000-point k-mesh for the density of states, spin-polarised): 19 s on 16 vCPUs (AMD EPYC).", "r²SCAN+SOC single point with density of states, 2 runs (8 atoms, 250 k-points, 2,000-point k-mesh for the density of states): 33 to 40 s each on 16 vCPUs (AMD EPYC).", "r²SCAN+SOC single point with density of states (8 atoms, 250 k-points, 2,000-point k-mesh for the density of states): 4.8 min on 16 vCPUs (Intel Xeon).", "Together these used 3.2 vCPU-hours."]}}